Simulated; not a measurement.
{"series": "Rh(Cp)* + O* → Rh(cyclo[CCHCHCHCH])* + OH* (Cp is cyclopentadienyl, C5H5), on the clean faces of conductors", "what_changes": "the face", "about": "These values are gathered from the members' own records, and the series may have further members that aren't given here. A pair of members is compared in the methods that have both. The methods disagree on it if two put it in opposite orders, each by more than any stated margin, and it's otherwise too close to tell if one is within that margin. Signs are counted likewise. A percentage is null where the mean size is within the margin. Agreement between methods doesn't show that they're right.", "quantities": [{"quantity": "the reaction's energy, in eV", "methods_and_checks": ["Plane-wave PAW DFT. rev-vdW-DF2 made the structures and vibrations, from starts that learned potentials proposed, and r²SCAN+rVV10, optB88-vdW and RPBE are single points on those structures. optB88-vdW is close kin to rev-vdW-DF2, so their agreement shows little, and RPBE has no dispersion, so it binds large fragments too weakly. A star marks what is adsorbed. Each fragment is alone in its cell on a clean face, where a film that grows is crowded and rough. Energies are electronic, with no zero-point energy unless they say so. Against 9 binding energies of H, O and small molecules on Ru, Rh and Ir, derived from measurements, the mean absolute error was 0.33 eV (29% of the mean size) in rev-vdW-DF2, 0.49 (43%) in r²SCAN+rVV10, 0.33 (29%) in optB88-vdW and 0.29 (25%) in RPBE. In rev-vdW-DF2, all of them were too strong. RPBE's error is mostly that of NH₃ and two alkanes, which it binds too weakly or not at all. In rev-vdW-DF2, 7 differences between them of over 0.2 eV (0.61 on average) were 25% off, and 100% had the right sign. So rev-vdW-DF2 missed our pass mark (0.2 eV and 25%, with differences under 50% off and 85% right in sign). Trends between faces are barely tested. No measured case had a halogen, a precursor or a large ligand, or was on Mo or a compound. In all 26 whole reactions that were checked against tabulated enthalpies (of metal halides, carbonyls and RuO₄), all four methods put the way from the gaseous precursor to the film too far uphill, by a mean 1.6 to 1.9 eV a molecule (47% to 57% of the mean size). Their spread doesn't show this error, and how it's shared among the steps is unknown."], "members": [{"member": "Rh(100)", "note": "Rh(cyclo[CCHCHCHCH])* has a ring that lies on the slab, and holds its Rh by only one carbon, so it's well on the way to splitting.", "rev-vdW-DF2": -0.14, "r²SCAN+rVV10": -0.28, "optB88-vdW": -0.02, "RPBE": 0.46}, {"member": "Rh(111)", "note": "Rh(cyclo[CCHCHCHCH])* has a ring that lies on the slab, and holds its Rh by only one carbon, so it's well on the way to splitting.", "rev-vdW-DF2": 0.21, "r²SCAN+rVV10": 0.05, "optB88-vdW": 0.33, "RPBE": 0.95}, {"member": "Rh(211)", "note": "Rh(Cp)* has a ring that lies on the slab, and holds its Rh by only one carbon, so it's well on the way to splitting. Rh(cyclo[CCHCHCHCH])* has a ring that lies on the slab, and holds its Rh by only one carbon, so it's well on the way to splitting.", "rev-vdW-DF2": 0.05, "r²SCAN+rVV10": -0.03, "optB88-vdW": 0.11, "RPBE": 0.22}], "agreement": {"margin": 0.05, "all methods but RPBE": {"on_each_member's_sign": {"agree": 0, "disagree": 0, "too_close_to_tell": 3}, "on_each_pair's_order": {"agree": 3, "disagree": 0}}, "all methods": {"on_each_member's_sign": {"agree": 0, "disagree": 1, "too_close_to_tell": 2}, "on_each_pair's_order": {"agree": 2, "disagree": 1}}, "r²SCAN+rVV10 against rev-vdW-DF2": {"on_each_member's_sign": {"agree": 1, "disagree": 0, "too_close_to_tell": 2}, "on_each_pair's_order": {"agree": 3, "disagree": 0}, "mean_difference": -0.127, "mean_absolute_difference_as_percent_of_the_mean_size": 95.0, "mean_absolute_difference_in_changes_between_members_as_percent_of_their_mean_size": 22.9}, "optB88-vdW against rev-vdW-DF2": {"on_each_member's_sign": {"agree": 1, "disagree": 0, "too_close_to_tell": 2}, "on_each_pair's_order": {"agree": 3, "disagree": 0}, "mean_difference": 0.1, "mean_absolute_difference_as_percent_of_the_mean_size": 75.0, "mean_absolute_difference_in_changes_between_members_as_percent_of_their_mean_size": 17.1}, "RPBE against rev-vdW-DF2": {"on_each_member's_sign": {"agree": 1, "disagree": 1, "too_close_to_tell": 1}, "on_each_pair's_order": {"agree": 2, "disagree": 1}, "mean_difference": 0.503, "mean_absolute_difference_as_percent_of_the_mean_size": 377.5, "mean_absolute_difference_in_changes_between_members_as_percent_of_their_mean_size": 162.9}}}, {"quantity": "the barrier, as the rise from the reactants to the highest of them, the top and the products, in eV", "methods_and_checks": ["Plane-wave PAW DFT. rev-vdW-DF2 made the structures and vibrations, from starts that learned potentials proposed, and r²SCAN+rVV10, optB88-vdW and RPBE are single points on those structures. optB88-vdW is close kin to rev-vdW-DF2, so their agreement shows little, and RPBE has no dispersion, so it binds large fragments too weakly. A star marks what is adsorbed. Each fragment is alone in its cell on a clean face, where a film that grows is crowded and rough. Energies are electronic, with no zero-point energy unless they say so. Against 15 barriers of small molecules on Ru, Rh, Ir and NiAl, derived from measurements (three are those of functionals that match molecular beams, one of them RPBE), the mean absolute error was 0.41 eV (46% of the mean size) in rev-vdW-DF2, 0.50 (55%) in r²SCAN+rVV10, 0.35 (39%) in optB88-vdW and 0.16 (18%) in RPBE. On average rev-vdW-DF2 put the 7 from the gas 0.56 eV (77%) too low, the 5 splittings on the surface 0.29 eV (31%) too low and the 3 recombinations 0.28 eV (22%) too high. In rev-vdW-DF2, 29 differences between them of over 0.2 eV (0.87 on average) were 58% off, and 86% had the right sign. So rev-vdW-DF2 missed our pass mark (0.2 eV and 25%, with differences under 50% off and 85% right in sign). RPBE met it. Trends between faces are barely tested. No measured case had a halogen, a precursor or a large ligand, or was on Mo or a silicide. In all 26 whole reactions that were checked against tabulated enthalpies (of metal halides, carbonyls and RuO₄), all four methods put the way from the gaseous precursor to the film too far uphill, by a mean 1.6 to 1.9 eV a molecule (47% to 57% of the mean size). Their spread doesn't show this error, and how it's shared among the steps is unknown."], "members": [{"member": "Rh(100)", "note": "Rh(cyclo[CCHCHCHCH])* has a ring that lies on the slab, and holds its Rh by only one carbon, so it's well on the way to splitting.", "rev-vdW-DF2": 1.4, "r²SCAN+rVV10": 1.48, "optB88-vdW": 1.47, "RPBE": 1.67}, {"member": "Rh(111)", "note": "Rh(cyclo[CCHCHCHCH])* has a ring that lies on the slab, and holds its Rh by only one carbon, so it's well on the way to splitting.", "rev-vdW-DF2": 1.58, "r²SCAN+rVV10": 1.63, "optB88-vdW": 1.65, "RPBE": 1.87}, {"member": "Rh(211)", "note": "Rh(Cp)* has a ring that lies on the slab, and holds its Rh by only one carbon, so it's well on the way to splitting. Rh(cyclo[CCHCHCHCH])* has a ring that lies on the slab, and holds its Rh by only one carbon, so it's well on the way to splitting.", "rev-vdW-DF2": 1.23, "r²SCAN+rVV10": 1.24, "optB88-vdW": 1.26, "RPBE": 1.27}], "agreement": {"margin": 0.05, "all methods but RPBE": {"on_each_member's_sign": {"agree": 3, "disagree": 0}, "on_each_pair's_order": {"agree": 3, "disagree": 0}}, "all methods": {"on_each_member's_sign": {"agree": 3, "disagree": 0}, "on_each_pair's_order": {"agree": 3, "disagree": 0}}, "r²SCAN+rVV10 against rev-vdW-DF2": {"on_each_member's_sign": {"agree": 3, "disagree": 0}, "on_each_pair's_order": {"agree": 3, "disagree": 0}, "mean_difference": 0.0467, "mean_absolute_difference_as_percent_of_the_mean_size": 3.3, "mean_absolute_difference_in_changes_between_members_as_percent_of_their_mean_size": 20.0}, "optB88-vdW against rev-vdW-DF2": {"on_each_member's_sign": {"agree": 3, "disagree": 0}, "on_each_pair's_order": {"agree": 3, "disagree": 0}, "mean_difference": 0.0567, "mean_absolute_difference_as_percent_of_the_mean_size": 4.0, "mean_absolute_difference_in_changes_between_members_as_percent_of_their_mean_size": 11.4}, "RPBE against rev-vdW-DF2": {"on_each_member's_sign": {"agree": 3, "disagree": 0}, "on_each_pair's_order": {"agree": 3, "disagree": 0}, "mean_difference": 0.2, "mean_absolute_difference_as_percent_of_the_mean_size": 14.3, "mean_absolute_difference_in_changes_between_members_as_percent_of_their_mean_size": 71.4}}}]}